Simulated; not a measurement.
{"formula": "Zn5Se4S", "space_group": "P3m1", "property": "elastic stiffness", "method": {"name": "r²SCAN, from the stresses under strains of about 1% with the atoms relaxed, at 0 K", "program": "dft", "known_error": "In our tests of r²SCAN on semiconductors and insulators without moments, the bulk modulus was typically 6% from the measured one (167 crystals), and the shear modulus 4%, mostly too high (57)."}, "notes": ["The constants are the independent ones, in Voigt's notation, with x along a and y in the plane of a and b.", "The first three moduli are a polycrystal's, as Hill's means of Reuss's and Voigt's bounds, and they give the sound speeds and the Debye temperature. The hydrostatic bulk modulus is a single crystal's, in the limit of zero pressure. The minimum conductivity is Cahill's estimate of what vibrations alone would carry in the same solid fully disordered, at high temperature, and isn't the crystal's.", "An elastically stable crystal can still have unstable vibrations.", "The remaining notes are on the crystal's structure and ground state.", "The gap in r²SCAN is typically 20 to 30% too narrow, by our tests."], "structure": {"cell": {"a": 3.962, "c": 32.532}, "sites": [["Zn", "1a", 0, 0, 0], ["Zn", "1a", 0, 0, 0.1954], ["Zn", "1a", 0, 0, 0.3905], ["Zn", "1a", 0, 0, 0.5936], ["Zn", "1a", 0, 0, 0.7967], ["Zn", "1b", "1/3", "2/3", 0.0934], ["Zn", "1b", "1/3", "2/3", 0.2888], ["Zn", "1b", "1/3", "2/3", 0.4921], ["Zn", "1b", "1/3", "2/3", 0.6952], ["Zn", "1b", "1/3", "2/3", 0.8982], ["Se", "1a", 0, 0, 0.1197], ["Se", "1a", 0, 0, 0.3151], ["Se", "1a", 0, 0, 0.5182], ["Se", "1a", 0, 0, 0.7213], ["Se", "1a", 0, 0, 0.9243], ["Se", "1b", "1/3", "2/3", 0.4166], ["Se", "1b", "1/3", "2/3", 0.6197], ["Se", "1b", "1/3", "2/3", 0.8228], ["S", "1b", "1/3", "2/3", 0.0215], ["S", "1b", "1/3", "2/3", 0.2169]], "relaxed_in": "r²SCAN", "starting_structure": "a calculated one from the Alexandria database"}, "values": {"bulk_modulus_GPa": 67.1, "shear_modulus_GPa": 30.4, "young_modulus_GPa": 79.1, "poisson_ratio": 0.3, "elastically_stable": true, "elastic_constants_GPa": {"C11": 110, "C12": 50.4, "C13": 38.1, "C33": 131, "C44": 25.4, "C14": -0.3}, "density_g_per_cm3": 5.07, "hydrostatic_bulk_modulus_GPa": 67.1, "bulk_modulus_bounds_GPa": [67.1, 67.1], "shear_modulus_bounds_GPa": [29.7, 31.0], "universal_anisotropy_index": 0.23, "bulk_over_shear_modulus": 2.21, "young_moduli_along_x_y_z_GPa": [82.9, 82.9, 113], "linear_compressibilities_along_x_y_z_per_TPa": [5.14, 5.14, 4.63], "longitudinal_sound_speed_km_per_s": 4.61, "transverse_sound_speed_km_per_s": 2.45, "mean_sound_speed_km_per_s": 2.74, "debye_temperature_K": 290, "minimum_lattice_thermal_conductivity_W_per_m_K": 0.67}, "ground_state": {"method": "r²SCAN", "program": "dft", "energy_above_hull_meV_per_atom": 12, "magnetic_order": "none"}, "run_times": {"this_property": ["r²SCAN relaxation in a fixed cell for the elastic constants, 4 runs (20 atoms, 64 k-points): from 47 s to 59 s (both of those: 4 steps) on 16 vCPUs (AMD EPYC), summing to 3.5 min."]}}